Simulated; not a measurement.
{"material": "amorphous La₁O₀.₉₁N₀.₃₉ on 4H-SiC", "family": "amorphous insulators on GaN and silicon carbide", "design": {"channel": "4H-SiC", "host": "La", "guest": null, "share": 0.3, "nitrogen": 0.3}, "what": "one periodic stack of partly crystallised La₁O₀.₉₁N₀.₃₉ and 4H-SiC(0001), with two interfaces", "formula": "La38C120H24N18O42Si120", "method": "Quenched from the melt with the learned potential PET-MAD, and partly relaxed in r²SCAN with the channel's inner planes held. The barriers use this stack's line-up, HSE06 edges for the channel, and dielectric-dependent PBE0 edges for the vibrating glass. The channel is two mirrored halves, whose backs are capped with hydrogen and face each other across a gap.", "check_against_measurements": {"summary": "Barriers for holes were compared with 18 photoemission values from three groups, mostly of simple oxides on GaN. A change of insulator within one group's values was 0.63 eV off, against 1.03 eV for predicting no change, but among the metal oxides alone it was hardly better than predicting no change. Barriers for electrons failed the same check (1.6 eV off, no better than no change), and oxynitrides, the interface's own dipole and the other properties are unchecked.", "properties": {"barrier for holes": {"bar": "missed, with an error in a change of 0.63 eV, where 0.5 was allowed and predicting no change gives 1.03", "least_change_taken_as_resolved": "0.65 eV"}}, "failed": {"barrier for electrons": "an error in a change of 1.63 eV, against a bar of 0.50 and 1.60 for predicting no change"}}, "known_limit": "Against 12 measured cases on GaN and SiC, ten of this method's conduction edges were within about 0.8 eV, as often high as low. MgO's was about 3 eV too low, and that of an oxide of Al and Ti 1.5 eV too high. So a change in the barrier for electrons between insulators was no better than predicting none.", "caveats": ["By our own rule, a cell is partly crystallised if its cations' strongest Bragg peak is over half a perfect crystal's. Glassy ones have 0.15 to 0.4 of it, and some lie between.", "The hybrid's gaps of these glasses can miss those of real films by about 2 eV either way. Silica's is 9.9 eV against a measured 8.9 (Afanas'ev and Stesmans, 2000), and MgO's barriers on GaN are 2.3 eV for holes and 0.1 for electrons, against a measured 1.2 and 2.8 (Supardan and colleagues, 2019)."], "quench_ps": 13.8, "partly_crystallised": true, "strongest_bragg_peak_of_the_cations": 0.554, "barriers_ev": {"electrons": -0.695, "holes": 0.359}, "r2scan_gap_at_one_k_point_ev": 0.001, "largest_force_left_ev_angstrom": 0.292, "structure_from_learned_potential": {"lattice_angstrom": [[9.228, 5.328, 0.0], [-9.228, 5.328, 0.0], [0.0, 0.0, 48.201]], "sites_fractional": [["Si", 0.002, 0.5007, 0.563], ["Si", 0.1645, 0.8224, 0.5711], ["Si", 0.0032, 0.9983, 0.5701], ["Si", 0.1729, 0.3459, 0.5687], ["Si", 0.3359, 0.6675, 0.5633], ["Si", 0.3349, 0.1724, 0.5728], ["Si", 0.5026, 0.5079, 0.568], ["Si", 0.6714, 0.8377, 0.5691], ["Si", 0.4998, 0.0004, 0.5691], ["Si", 0.6761, 0.3333, 0.5707], ["Si", 0.8336, 0.666, 0.5692], ["Si", 0.8451, 0.1708, 0.5711], ["C", 0.1695, 0.6668, 0.5534], ["C", 0.3309, 0.9998, 0.5577], ["C", 0.1682, 0.1713, 0.5575], ["C", 0.3372, 0.5022, 0.5533], ["C", 0.5044, 0.8368, 0.5551], ["C", 0.5047, 0.3366, 0.5575], ["C", 0.671, 0.6713, 0.5554], ["C", 0.8384, 0.0016, 0.5563], ["C", 0.6713, 0.165, 0.5566], ["C", 0.835, 0.5024, 0.5548], ["C", 0.0023, 0.8315, 0.5566], ["C", 0.0033, 0.335, 0.5545], ["Si", 0.1671, 0.6671, 0.5149], ["Si", 0.3324, 0.0006, 0.5177], ["Si", 0.1671, 0.1673, 0.5175], ["Si", 0.3337, 0.4997, 0.5151], ["Si", 0.501, 0.8342, 0.5159], ["Si", 0.5005, 0.3331, 0.5176], ["Si", 0.6679, 0.6677, 0.5164], ["Si", 0.8342, 0.0003, 0.517], ["Si", 0.6672, 0.1662, 0.5172], ["Si", 0.8329, 0.5002, 0.5158], ["Si", 0.0006, 0.8334, 0.5171], ["Si", 1.0, 0.3327, 0.5157], ["C", 0.1667, 0.5, 0.5034], ["C", 0.3333, 0.8333, 0.5034], ["C", 0.1667, 1.0, 0.5034], ["C", 0.3333, 0.3333, 0.5034], ["C", 0.5, 0.6667, 0.5034], ["C", 0.5, 0.1667, 0.5034], ["C", 0.6667, 0.5, 0.5034], ["C", 0.8333, 0.8333, 0.5034], ["C", 0.6667, 1.0, 0.5034], ["C", 0.8333, 0.3333, 0.5034], ["C", 0.0, 0.6667, 0.5034], ["C", 0.0, 0.1667, 0.5034], ["Si", 0.1667, 0.5, 0.4641], ["Si", 0.3333, 0.8333, 0.4641], ["Si", 0.1667, 1.0, 0.4641], ["Si", 0.3333, 0.3333, 0.4641], ["Si", 0.5, 0.6667, 0.4641], ["Si", 0.5, 0.1667, 0.4641], ["Si", 0.6667, 0.5, 0.4641], ["Si", 0.8333, 0.8333, 0.4641], ["Si", 0.6667, 1.0, 0.4641], ["Si", 0.8333, 0.3333, 0.4641], ["Si", 0.0, 0.6667, 0.4641], ["Si", 0.0, 0.1667, 0.4641], ["C", 0.1667, 0.6667, 0.451], ["C", 0.3333, 0.0, 0.451], ["C", 0.1667, 0.1667, 0.451], ["C", 0.3333, 0.5, 0.451], ["C", 0.5, 0.8333, 0.451], ["C", 0.5, 0.3333, 0.451], ["C", 0.6667, 0.6667, 0.451], ["C", 0.8333, 0.0, 0.451], ["C", 0.6667, 0.1667, 0.451], ["C", 0.8333, 0.5, 0.451], ["C", 0.0, 0.8333, 0.451], ["C", 0.0, 0.3333, 0.451], ["Si", 0.1667, 0.6667, 0.4118], ["Si", 0.3333, 0.0, 0.4118], ["Si", 0.1667, 0.1667, 0.4118], ["Si", 0.3333, 0.5, 0.4118], ["Si", 0.5, 0.8333, 0.4118], ["Si", 0.5, 0.3333, 0.4118], ["Si", 0.6667, 0.6667, 0.4118], ["Si", 0.8333, 0.0, 0.4118], ["Si", 0.6667, 0.1667, 0.4118], ["Si", 0.8333, 0.5, 0.4118], ["Si", 0.0, 0.8333, 0.4118], ["Si", 0.0, 0.3333, 0.4118], ["C", 1.0, 0.5, 0.3989], ["C", 0.1667, 0.8333, 0.3989], ["C", 0.0, 0.0, 0.3989], ["C", 0.1667, 0.3333, 0.3989], ["C", 0.3333, 0.6667, 0.3989], ["C", 0.3333, 0.1667, 0.3989], ["C", 0.5, 0.5, 0.3989], ["C", 0.6667, 0.8333, 0.3989], ["C", 0.5, 1.0, 0.3989], ["C", 0.6667, 0.3333, 0.3989], ["C", 0.8333, 0.6667, 0.3989], ["C", 0.8333, 0.1667, 0.3989], ["Si", 1.0, 0.5, 0.3596], ["Si", 0.1667, 0.8333, 0.3596], ["Si", 0.0, 0.0, 0.3596], ["Si", 0.1667, 0.3333, 0.3596], ["Si", 0.3333, 0.6667, 0.3596], ["Si", 0.3333, 0.1667, 0.3596], ["Si", 0.5, 0.5, 0.3596], ["Si", 0.6667, 0.8333, 0.3596], ["Si", 0.5, 1.0, 0.3596], ["Si", 0.6667, 0.3333, 0.3596], ["Si", 0.8333, 0.6667, 0.3596], ["Si", 0.8333, 0.1667, 0.3596], ["C", 0.1667, 0.6667, 0.3465], ["C", 0.3333, 0.0, 0.3465], ["C", 0.1667, 0.1667, 0.3465], ["C", 0.3333, 0.5, 0.3465], ["C", 0.5, 0.8333, 0.3465], ["C", 0.5, 0.3333, 0.3465], ["C", 0.6667, 0.6667, 0.3465], ["C", 0.8333, 0.0, 0.3465], ["C", 0.6667, 0.1667, 0.3465], ["C", 0.8333, 0.5, 0.3465], ["C", 0.0, 0.8333, 0.3465], ["C", 0.0, 0.3333, 0.3465], ["H", 0.1667, 0.6667, 0.3243], ["H", 0.3333, 0.0, 0.3243], ["H", 0.1667, 0.1667, 0.3243], ["H", 0.3333, 0.5, 0.3243], ["H", 0.5, 0.8333, 0.3243], ["H", 0.5, 0.3333, 0.3243], ["H", 0.6667, 0.6667, 0.3243], ["H", 0.8333, 0.0, 0.3243], ["H", 0.6667, 0.1667, 0.3243], ["H", 0.8333, 0.5, 0.3243], ["H", 0.0, 0.8333, 0.3243], ["H", 0.0, 0.3333, 0.3243], ["Si", 0.0023, 0.5042, 0.9981], ["Si", 0.1646, 0.8366, 0.0002], ["Si", 0.9887, 0.991, 0.9998], ["Si", 0.162, 0.3296, 0.9974], ["Si", 0.3353, 0.6679, 0.9981], ["Si", 0.3297, 0.1659, 0.0002], ["Si", 0.5014, 0.4964, 0.0001], ["Si", 0.6643, 0.8298, 0.0022], ["Si", 0.4959, 0.0007, 0.9998], ["Si", 0.6679, 0.3347, 0.9987], ["Si", 0.8353, 0.6682, 0.004], ["Si", 0.8273, 0.1614, 0.9991], ["C", 0.1682, 0.6684, 0.0119], ["C", 0.3315, 0.0007, 0.0134], ["C", 0.1601, 0.1634, 0.0119], ["C", 0.3316, 0.4978, 0.0112], ["C", 0.4966, 0.8334, 0.0129], ["C", 0.5, 0.3309, 0.0131], ["C", 0.6641, 0.6638, 0.0143], ["C", 0.8301, 0.9996, 0.0139], ["C", 0.6646, 0.1668, 0.0124], ["C", 0.8344, 0.498, 0.013], ["C", 0.0005, 0.8349, 0.0147], ["C", 0.9971, 0.3326, 0.0111], ["Si", 0.1672, 0.6669, 0.0516], ["Si", 0.3332, 0.0001, 0.0523], ["Si", 0.1652, 0.1663, 0.0517], ["Si", 0.3326, 0.4995, 0.0514], ["Si", 0.4995, 0.8332, 0.0522], ["Si", 0.5003, 0.3328, 0.0522], ["Si", 0.6665, 0.6664, 0.053], ["Si", 0.8327, 0.0001, 0.0526], ["Si", 0.6664, 0.1669, 0.0519], ["Si", 0.8336, 0.4995, 0.0523], ["Si", 0.0002, 0.8337, 0.0531], ["Si", 0.9996, 0.3333, 0.0513], ["C", 0.1667, 0.5, 0.0652], ["C", 0.3333, 0.8333, 0.0652], ["C", 0.1667, 1.0, 0.0652], ["C", 0.3333, 0.3333, 0.0652], ["C", 0.5, 0.6667, 0.0652], ["C", 0.5, 0.1667, 0.0652], ["C", 0.6667, 0.5, 0.0652], ["C", 0.8333, 0.8333, 0.0652], ["C", 0.6667, 1.0, 0.0652], ["C", 0.8333, 0.3333, 0.0652], ["C", 0.0, 0.6667, 0.0652], ["C", 0.0, 0.1667, 0.0652], ["Si", 0.1667, 0.5, 0.1045], ["Si", 0.3333, 0.8333, 0.1045], ["Si", 0.1667, 1.0, 0.1045], ["Si", 0.3333, 0.3333, 0.1045], ["Si", 0.5, 0.6667, 0.1045], ["Si", 0.5, 0.1667, 0.1045], ["Si", 0.6667, 0.5, 0.1045], ["Si", 0.8333, 0.8333, 0.1045], ["Si", 0.6667, 1.0, 0.1045], ["Si", 0.8333, 0.3333, 0.1045], ["Si", 0.0, 0.6667, 0.1045], ["Si", 0.0, 0.1667, 0.1045], ["C", 0.1667, 0.6667, 0.1176], ["C", 0.3333, 0.0, 0.1176], ["C", 0.1667, 0.1667, 0.1176], ["C", 0.3333, 0.5, 0.1176], ["C", 0.5, 0.8333, 0.1176], ["C", 0.5, 0.3333, 0.1176], ["C", 0.6667, 0.6667, 0.1176], ["C", 0.8333, 0.0, 0.1176], ["C", 0.6667, 0.1667, 0.1176], ["C", 0.8333, 0.5, 0.1176], ["C", 0.0, 0.8333, 0.1176], ["C", 0.0, 0.3333, 0.1176], ["Si", 0.1667, 0.6667, 0.1567], ["Si", 0.3333, 0.0, 0.1567], ["Si", 0.1667, 0.1667, 0.1567], ["Si", 0.3333, 0.5, 0.1567], ["Si", 0.5, 0.8333, 0.1567], ["Si", 0.5, 0.3333, 0.1567], ["Si", 0.6667, 0.6667, 0.1567], ["Si", 0.8333, 0.0, 0.1567], ["Si", 0.6667, 0.1667, 0.1567], ["Si", 0.8333, 0.5, 0.1567], ["Si", 0.0, 0.8333, 0.1567], ["Si", 0.0, 0.3333, 0.1567], ["C", 1.0, 0.5, 0.1697], ["C", 0.1667, 0.8333, 0.1697], ["C", 0.0, 0.0, 0.1697], ["C", 0.1667, 0.3333, 0.1697], ["C", 0.3333, 0.6667, 0.1697], ["C", 0.3333, 0.1667, 0.1697], ["C", 0.5, 0.5, 0.1697], ["C", 0.6667, 0.8333, 0.1697], ["C", 0.5, 1.0, 0.1697], ["C", 0.6667, 0.3333, 0.1697], ["C", 0.8333, 0.6667, 0.1697], ["C", 0.8333, 0.1667, 0.1697], ["Si", 1.0, 0.5, 0.2089], ["Si", 0.1667, 0.8333, 0.2089], ["Si", 0.0, 0.0, 0.2089], ["Si", 0.1667, 0.3333, 0.2089], ["Si", 0.3333, 0.6667, 0.2089], ["Si", 0.3333, 0.1667, 0.2089], ["Si", 0.5, 0.5, 0.2089], ["Si", 0.6667, 0.8333, 0.2089], ["Si", 0.5, 1.0, 0.2089], ["Si", 0.6667, 0.3333, 0.2089], ["Si", 0.8333, 0.6667, 0.2089], ["Si", 0.8333, 0.1667, 0.2089], ["C", 0.1667, 0.6667, 0.222], ["C", 0.3333, 0.0, 0.222], ["C", 0.1667, 0.1667, 0.222], ["C", 0.3333, 0.5, 0.222], ["C", 0.5, 0.8333, 0.222], ["C", 0.5, 0.3333, 0.222], ["C", 0.6667, 0.6667, 0.222], ["C", 0.8333, 0.0, 0.222], ["C", 0.6667, 0.1667, 0.222], ["C", 0.8333, 0.5, 0.222], ["C", 0.0, 0.8333, 0.222], ["C", 0.0, 0.3333, 0.222], ["H", 0.1667, 0.6667, 0.2442], ["H", 0.3333, 0.0, 0.2442], ["H", 0.1667, 0.1667, 0.2442], ["H", 0.3333, 0.5, 0.2442], ["H", 0.5, 0.8333, 0.2442], ["H", 0.5, 0.3333, 0.2442], ["H", 0.6667, 0.6667, 0.2442], ["H", 0.8333, 0.0, 0.2442], ["H", 0.6667, 0.1667, 0.2442], ["H", 0.8333, 0.5, 0.2442], ["H", 0.0, 0.8333, 0.2442], ["H", 0.0, 0.3333, 0.2442], ["O", 0.6305, 0.0782, 0.8448], ["La", 0.9711, 0.5502, 0.6272], ["O", 0.2681, 0.0746, 0.8384], ["N", 0.292, 0.02, 0.6835], ["O", 0.2314, 0.9581, 0.907], ["N", 0.6224, 0.6898, 0.9216], ["La", 0.6971, 0.607, 0.8147], ["La", 0.4427, 0.2181, 0.8056], ["O", 0.1426, 0.2606, 0.6838], ["N", 0.8294, 0.0789, 0.7924], ["La", 0.9055, 0.3214, 0.9323], ["La", 0.122, 0.1031, 0.9348], ["O", 0.1473, 0.7772, 0.8492], ["O", 0.3701, 0.6936, 0.712], ["O", 0.0008, 0.9851, 0.6044], ["N", 0.8837, 0.1861, 0.6055], ["O", 0.9675, 0.3461, 0.7506], ["La", 0.6198, 0.8952, 0.9423], ["O", 0.6983, 0.2751, 0.9066], ["La", 0.2954, 0.977, 0.6322], ["O", 0.6797, 0.3463, 0.9645], ["O", 0.8292, 0.0312, 0.6644], ["La", 0.4169, 0.6993, 0.6247], ["La", 0.0876, 0.2623, 0.7807], ["La", 0.3355, 0.7712, 0.7557], ["La", 0.5455, 0.4675, 0.7497], ["O", 0.007, 0.5171, 0.964], ["La", 0.7476, 0.5585, 0.6917], ["La", 0.1973, 0.7678, 0.6885], ["La", 0.402, 0.9573, 0.8695], ["O", 0.3298, 0.5124, 0.8818], ["La", 0.5534, 0.7125, 0.8772], ["N", 0.0028, 0.0811, 0.8868], ["N", 0.7052, 0.3415, 0.6052], ["N", 0.688, 0.3298, 0.6651], ["O", 0.3263, 0.1676, 0.9665], ["N", 0.3186, 0.2591, 0.7678], ["O", 0.9154, 0.7548, 0.7874], ["La", 0.7182, 0.2021, 0.7639], ["O", 0.9199, 0.4152, 0.8528], ["La", 0.339, 0.4973, 0.6852], ["O", 0.477, 0.8965, 0.6579], ["O", 0.9558, 0.6937, 0.6627], ["La", 0.0779, 0.1996, 0.6308], ["La", 0.7607, 0.4596, 0.8752], ["La", 0.9499, 0.566, 0.7604], ["La", 0.1744, 0.5705, 0.8402], ["N", 0.3325, 0.1815, 0.6085], ["O", 0.3495, 0.6772, 0.9637], ["O", 0.5206, 0.401, 0.8433], ["La", 0.2793, 0.2848, 0.8652], ["N", 0.4574, 0.853, 0.906], ["La", 0.6147, 0.8536, 0.6926], ["O", 0.4911, 1.0, 0.9657], ["O", 0.605, 0.7185, 0.7862], ["La", 0.8151, 0.812, 0.6357], ["O", 0.7786, 0.7022, 0.8574], ["N", 0.7202, 0.4071, 0.7301], ["O", 0.4946, 0.5337, 0.601], ["O", 0.4407, 0.9972, 0.7858], ["O", 0.9566, 0.9606, 0.9666], ["O", 0.4419, 0.3644, 0.707], ["N", 0.983, 0.1805, 0.9004], ["O", 0.6647, 0.8395, 0.6032], ["La", 0.4849, 0.1715, 0.9337], ["O", 0.1573, 0.3238, 0.963], ["O", 0.67, 0.4075, 0.7883], ["O", 0.6997, 0.7134, 0.7237], ["La", 0.1997, 0.7475, 0.9317], ["N", 0.1666, 0.6505, 0.7927], ["La", 0.5496, 0.1862, 0.6996], ["La", 0.6903, 0.1273, 0.6335], ["O", 0.8257, 0.6536, 0.6033], ["O", 0.4909, 0.9818, 0.603], ["La", 0.7691, 0.614, 0.9442], ["La", 0.823, 0.8861, 0.7596], ["La", 0.5785, 0.9108, 0.8096], ["O", 0.2011, 0.5752, 0.6551], ["O", 0.1236, 0.3203, 0.8298], ["La", 0.2217, 0.1361, 0.7175], ["O", 0.522, 0.4962, 0.9667], ["N", 0.9326, 0.6344, 0.9074], ["O", 0.0012, 0.0952, 0.7362], ["O", 0.4203, 0.7712, 0.8442], ["La", 0.3693, 0.4941, 0.933], ["La", 0.924, 0.2149, 0.7056], ["La", 0.8837, 0.1856, 0.8507], ["O", 0.8128, 0.1438, 0.965], ["La", 0.0116, 0.8485, 0.8782], ["O", 0.188, 0.3881, 0.6015], ["La", 0.5502, 0.3899, 0.6289], ["La", 0.156, 0.8623, 0.8049], ["N", 0.1513, 0.7721, 0.6052], ["O", 0.3563, 0.2825, 0.9117], ["N", 0.5742, 0.6405, 0.6596], ["N", 0.1366, 0.7599, 0.7357], ["O", 0.1553, 0.8483, 0.9668], ["N", 0.6808, 0.0646, 0.7233]]}, "structure_after_r2scan": {"lattice_angstrom": [[9.228, 5.328, 0.0], [-9.228, 5.328, 0.0], [0.0, 0.0, 48.201]], "sites_fractional": [["Si", 0.9998, 0.4995, 0.5599], ["Si", 0.162, 0.8222, 0.5713], ["Si", 0.0015, 0.9986, 0.5703], ["Si", 0.1717, 0.3458, 0.5687], ["Si", 0.335, 0.6669, 0.5624], ["Si", 0.3332, 0.1728, 0.5727], ["Si", 0.501, 0.5083, 0.5679], ["Si", 0.6697, 0.8376, 0.569], ["Si", 0.4977, 0.9998, 0.5692], ["Si", 0.6732, 0.3329, 0.571], ["Si", 0.8316, 0.6677, 0.5689], ["Si", 0.8424, 0.1702, 0.5711], ["C", 0.1675, 0.6653, 0.5539], ["C", 0.3295, 0.9995, 0.5578], ["C", 0.1665, 0.1712, 0.5577], ["C", 0.3357, 0.501, 0.5532], ["C", 0.5034, 0.8375, 0.555], ["C", 0.5034, 0.3371, 0.5576], ["C", 0.669, 0.6712, 0.5552], ["C", 0.8371, 0.0018, 0.5564], ["C", 0.6693, 0.1652, 0.5569], ["C", 0.8329, 0.5021, 0.5552], ["C", 0.0011, 0.8323, 0.5566], ["C", 0.0014, 0.3338, 0.5545], ["Si", 0.167, 0.6667, 0.5147], ["Si", 0.332, 0.0007, 0.5177], ["Si", 0.1668, 0.1673, 0.5176], ["Si", 0.3339, 0.4996, 0.515], ["Si", 0.501, 0.8341, 0.5158], ["Si", 0.5003, 0.3332, 0.5177], ["Si", 0.6678, 0.668, 0.5164], ["Si", 0.8339, 0.0001, 0.5171], ["Si", 0.6665, 0.1658, 0.5174], ["Si", 0.8324, 0.5001, 0.5156], ["Si", 0.0004, 0.8339, 0.5171], ["Si", 0.9995, 0.3319, 0.5155], ["C", 0.1667, 0.5, 0.5034], ["C", 0.3333, 0.8333, 0.5034], ["C", 0.1667, 1.0, 0.5034], ["C", 0.3333, 0.3333, 0.5034], ["C", 0.5, 0.6667, 0.5034], ["C", 0.5, 0.1667, 0.5034], ["C", 0.6667, 0.5, 0.5034], ["C", 0.8333, 0.8333, 0.5034], ["C", 0.6667, 1.0, 0.5034], ["C", 0.8333, 0.3333, 0.5034], ["C", 0.0, 0.6667, 0.5034], ["C", 0.0, 0.1667, 0.5034], ["Si", 0.1667, 0.5, 0.4641], ["Si", 0.3333, 0.8333, 0.4641], ["Si", 0.1667, 1.0, 0.4641], ["Si", 0.3333, 0.3333, 0.4641], ["Si", 0.5, 0.6667, 0.4641], ["Si", 0.5, 0.1667, 0.4641], ["Si", 0.6667, 0.5, 0.4641], ["Si", 0.8333, 0.8333, 0.4641], ["Si", 0.6667, 1.0, 0.4641], ["Si", 0.8333, 0.3333, 0.4641], ["Si", 0.0, 0.6667, 0.4641], ["Si", 0.0, 0.1667, 0.4641], ["C", 0.1667, 0.6667, 0.451], ["C", 0.3333, 0.0, 0.451], ["C", 0.1667, 0.1667, 0.451], ["C", 0.3333, 0.5, 0.451], ["C", 0.5, 0.8333, 0.451], ["C", 0.5, 0.3333, 0.451], ["C", 0.6667, 0.6667, 0.451], ["C", 0.8333, 0.0, 0.451], ["C", 0.6667, 0.1667, 0.451], ["C", 0.8333, 0.5, 0.451], ["C", 0.0, 0.8333, 0.451], ["C", 0.0, 0.3333, 0.451], ["Si", 0.1667, 0.6667, 0.4118], ["Si", 0.3333, 0.0, 0.4118], ["Si", 0.1667, 0.1667, 0.4118], ["Si", 0.3333, 0.5, 0.4118], ["Si", 0.5, 0.8333, 0.4118], ["Si", 0.5, 0.3333, 0.4118], ["Si", 0.6667, 0.6667, 0.4118], ["Si", 0.8333, 0.0, 0.4118], ["Si", 0.6667, 0.1667, 0.4118], ["Si", 0.8333, 0.5, 0.4118], ["Si", 0.0, 0.8333, 0.4118], ["Si", 0.0, 0.3333, 0.4118], ["C", 1.0, 0.5, 0.3989], ["C", 0.1667, 0.8333, 0.3989], ["C", 0.0, 0.0, 0.3989], ["C", 0.1667, 0.3333, 0.3989], ["C", 0.3333, 0.6667, 0.3989], ["C", 0.3333, 0.1667, 0.3989], ["C", 0.5, 0.5, 0.3989], ["C", 0.6667, 0.8333, 0.3989], ["C", 0.5, 1.0, 0.3989], ["C", 0.6667, 0.3333, 0.3989], ["C", 0.8333, 0.6667, 0.3989], ["C", 0.8333, 0.1667, 0.3989], ["Si", 1.0, 0.5, 0.3596], ["Si", 0.1667, 0.8333, 0.3596], ["Si", 0.0, 0.0, 0.3596], ["Si", 0.1667, 0.3333, 0.3596], ["Si", 0.3333, 0.6667, 0.3596], ["Si", 0.3333, 0.1667, 0.3596], ["Si", 0.5, 0.5, 0.3596], ["Si", 0.6667, 0.8333, 0.3596], ["Si", 0.5, 1.0, 0.3596], ["Si", 0.6667, 0.3333, 0.3596], ["Si", 0.8333, 0.6667, 0.3596], ["Si", 0.8333, 0.1667, 0.3596], ["C", 0.1667, 0.6667, 0.3465], ["C", 0.3333, 0.0, 0.3465], ["C", 0.1667, 0.1667, 0.3465], ["C", 0.3333, 0.5, 0.3465], ["C", 0.5, 0.8333, 0.3465], ["C", 0.5, 0.3333, 0.3465], ["C", 0.6667, 0.6667, 0.3465], ["C", 0.8333, 0.0, 0.3465], ["C", 0.6667, 0.1667, 0.3465], ["C", 0.8333, 0.5, 0.3465], ["C", 0.0, 0.8333, 0.3465], ["C", 0.0, 0.3333, 0.3465], ["H", 0.1667, 0.6667, 0.3243], ["H", 0.3333, 0.0, 0.3243], ["H", 0.1667, 0.1667, 0.3243], ["H", 0.3333, 0.5, 0.3243], ["H", 0.5, 0.8333, 0.3243], ["H", 0.5, 0.3333, 0.3243], ["H", 0.6667, 0.6667, 0.3243], ["H", 0.8333, 0.0, 0.3243], ["H", 0.6667, 0.1667, 0.3243], ["H", 0.8333, 0.5, 0.3243], ["H", 0.0, 0.8333, 0.3243], ["H", 0.0, 0.3333, 0.3243], ["Si", 0.003, 0.5034, 0.9985], ["Si", 0.1644, 0.8341, 0.0007], ["Si", 0.9873, 0.9881, 0.0002], ["Si", 0.1626, 0.331, 0.9981], ["Si", 0.3344, 0.6698, 0.9982], ["Si", 0.3258, 0.1638, 0.0004], ["Si", 0.5012, 0.4945, 0.9993], ["Si", 0.6638, 0.8314, 0.0002], ["Si", 0.4943, 0.0026, 0.0001], ["Si", 0.666, 0.3299, 0.9988], ["Si", 0.8345, 0.663, 0.0082], ["Si", 0.8282, 0.161, 0.9993], ["C", 0.1676, 0.6672, 0.0125], ["C", 0.3292, 0.0, 0.0137], ["C", 0.1578, 0.1619, 0.0122], ["C", 0.3335, 0.4993, 0.011], ["C", 0.4961, 0.8342, 0.0127], ["C", 0.4985, 0.3293, 0.0127], ["C", 0.6669, 0.6652, 0.0128], ["C", 0.83, 0.9986, 0.0138], ["C", 0.6648, 0.1652, 0.0129], ["C", 0.8331, 0.4942, 0.0132], ["C", 0.0001, 0.8325, 0.0149], ["C", 0.9972, 0.3325, 0.0114], ["Si", 0.1677, 0.6666, 0.0517], ["Si", 0.333, 1.0, 0.0523], ["Si", 0.1642, 0.1657, 0.0517], ["Si", 0.3331, 0.4997, 0.0512], ["Si", 0.4996, 0.834, 0.0519], ["Si", 0.4996, 0.3321, 0.0519], ["Si", 0.6672, 0.6675, 0.0527], ["Si", 0.8324, 0.0003, 0.0523], ["Si", 0.6662, 0.1664, 0.0519], ["Si", 0.8333, 0.4982, 0.0527], ["Si", 0.0008, 0.8339, 0.0535], ["Si", 0.9996, 0.3331, 0.0513], ["C", 0.1667, 0.5, 0.0652], ["C", 0.3333, 0.8333, 0.0652], ["C", 0.1667, 1.0, 0.0652], ["C", 0.3333, 0.3333, 0.0652], ["C", 0.5, 0.6667, 0.0652], ["C", 0.5, 0.1667, 0.0652], ["C", 0.6667, 0.5, 0.0652], ["C", 0.8333, 0.8333, 0.0652], ["C", 0.6667, 1.0, 0.0652], ["C", 0.8333, 0.3333, 0.0652], ["C", 0.0, 0.6667, 0.0652], ["C", 0.0, 0.1667, 0.0652], ["Si", 0.1667, 0.5, 0.1045], ["Si", 0.3333, 0.8333, 0.1045], ["Si", 0.1667, 1.0, 0.1045], ["Si", 0.3333, 0.3333, 0.1045], ["Si", 0.5, 0.6667, 0.1045], ["Si", 0.5, 0.1667, 0.1045], ["Si", 0.6667, 0.5, 0.1045], ["Si", 0.8333, 0.8333, 0.1045], ["Si", 0.6667, 1.0, 0.1045], ["Si", 0.8333, 0.3333, 0.1045], ["Si", 0.0, 0.6667, 0.1045], ["Si", 0.0, 0.1667, 0.1045], ["C", 0.1667, 0.6667, 0.1176], ["C", 0.3333, 0.0, 0.1176], ["C", 0.1667, 0.1667, 0.1176], ["C", 0.3333, 0.5, 0.1176], ["C", 0.5, 0.8333, 0.1176], ["C", 0.5, 0.3333, 0.1176], ["C", 0.6667, 0.6667, 0.1176], ["C", 0.8333, 0.0, 0.1176], ["C", 0.6667, 0.1667, 0.1176], ["C", 0.8333, 0.5, 0.1176], ["C", 0.0, 0.8333, 0.1176], ["C", 0.0, 0.3333, 0.1176], ["Si", 0.1667, 0.6667, 0.1567], ["Si", 0.3333, 0.0, 0.1567], ["Si", 0.1667, 0.1667, 0.1567], ["Si", 0.3333, 0.5, 0.1567], ["Si", 0.5, 0.8333, 0.1567], ["Si", 0.5, 0.3333, 0.1567], ["Si", 0.6667, 0.6667, 0.1567], ["Si", 0.8333, 0.0, 0.1567], ["Si", 0.6667, 0.1667, 0.1567], ["Si", 0.8333, 0.5, 0.1567], ["Si", 0.0, 0.8333, 0.1567], ["Si", 0.0, 0.3333, 0.1567], ["C", 1.0, 0.5, 0.1697], ["C", 0.1667, 0.8333, 0.1697], ["C", 0.0, 0.0, 0.1697], ["C", 0.1667, 0.3333, 0.1697], ["C", 0.3333, 0.6667, 0.1697], ["C", 0.3333, 0.1667, 0.1697], ["C", 0.5, 0.5, 0.1697], ["C", 0.6667, 0.8333, 0.1697], ["C", 0.5, 1.0, 0.1697], ["C", 0.6667, 0.3333, 0.1697], ["C", 0.8333, 0.6667, 0.1697], ["C", 0.8333, 0.1667, 0.1697], ["Si", 1.0, 0.5, 0.2089], ["Si", 0.1667, 0.8333, 0.2089], ["Si", 0.0, 0.0, 0.2089], ["Si", 0.1667, 0.3333, 0.2089], ["Si", 0.3333, 0.6667, 0.2089], ["Si", 0.3333, 0.1667, 0.2089], ["Si", 0.5, 0.5, 0.2089], ["Si", 0.6667, 0.8333, 0.2089], ["Si", 0.5, 1.0, 0.2089], ["Si", 0.6667, 0.3333, 0.2089], ["Si", 0.8333, 0.6667, 0.2089], ["Si", 0.8333, 0.1667, 0.2089], ["C", 0.1667, 0.6667, 0.222], ["C", 0.3333, 0.0, 0.222], ["C", 0.1667, 0.1667, 0.222], ["C", 0.3333, 0.5, 0.222], ["C", 0.5, 0.8333, 0.222], ["C", 0.5, 0.3333, 0.222], ["C", 0.6667, 0.6667, 0.222], ["C", 0.8333, 0.0, 0.222], ["C", 0.6667, 0.1667, 0.222], ["C", 0.8333, 0.5, 0.222], ["C", 0.0, 0.8333, 0.222], ["C", 0.0, 0.3333, 0.222], ["H", 0.1667, 0.6667, 0.2442], ["H", 0.3333, 0.0, 0.2442], ["H", 0.1667, 0.1667, 0.2442], ["H", 0.3333, 0.5, 0.2442], ["H", 0.5, 0.8333, 0.2442], ["H", 0.5, 0.3333, 0.2442], ["H", 0.6667, 0.6667, 0.2442], ["H", 0.8333, 0.0, 0.2442], ["H", 0.6667, 0.1667, 0.2442], ["H", 0.8333, 0.5, 0.2442], ["H", 0.0, 0.8333, 0.2442], ["H", 0.0, 0.3333, 0.2442], ["O", 0.6039, 0.1066, 0.8404], ["La", 0.9598, 0.5477, 0.6258], ["O", 0.258, 0.0939, 0.8406], ["N", 0.2718, 0.0145, 0.6827], ["O", 0.2174, 0.969, 0.9079], ["N", 0.6174, 0.7074, 0.9211], ["La", 0.6853, 0.6238, 0.8144], ["La", 0.4447, 0.2279, 0.8088], ["O", 0.1275, 0.256, 0.6837], ["N", 0.8209, 0.0863, 0.7952], ["La", 0.8762, 0.3298, 0.9341], ["La", 0.1093, 0.1183, 0.9352], ["O", 0.1344, 0.7938, 0.8493], ["O", 0.3575, 0.6867, 0.712], ["O", 0.999, 0.9867, 0.6048], ["N", 0.8791, 0.1866, 0.6057], ["O", 0.953, 0.3478, 0.7525], ["La", 0.6054, 0.9086, 0.9412], ["O", 0.6786, 0.2842, 0.9054], ["La", 0.2887, 0.9787, 0.6319], ["O", 0.6786, 0.3348, 0.9648], ["O", 0.8155, 0.0345, 0.6652], ["La", 0.4124, 0.7027, 0.6247], ["La", 0.073, 0.2617, 0.7822], ["La", 0.3157, 0.7674, 0.7553], ["La", 0.5259, 0.4618, 0.7503], ["O", 0.0078, 0.5176, 0.9646], ["La", 0.7318, 0.5497, 0.6921], ["La", 0.1862, 0.7625, 0.6871], ["La", 0.3887, 0.972, 0.8685], ["O", 0.3141, 0.5252, 0.8839], ["La", 0.5371, 0.7204, 0.8766], ["N", 0.9822, 0.0969, 0.8882], ["N", 0.7016, 0.3431, 0.6056], ["N", 0.6704, 0.3184, 0.6661], ["O", 0.3133, 0.1641, 0.9668], ["N", 0.3138, 0.2639, 0.7709], ["O", 0.9028, 0.766, 0.7866], ["La", 0.7053, 0.2098, 0.7638], ["O", 0.9053, 0.4345, 0.8537], ["La", 0.3273, 0.4936, 0.6848], ["O", 0.4656, 0.8945, 0.6589], ["O", 0.936, 0.6785, 0.662], ["La", 0.0716, 0.2026, 0.631], ["La", 0.7476, 0.4832, 0.8766], ["La", 0.9342, 0.5717, 0.7608], ["La", 0.1566, 0.5842, 0.8396], ["N", 0.3311, 0.1832, 0.6083], ["O", 0.3467, 0.6836, 0.9639], ["O", 0.5084, 0.4205, 0.845], ["La", 0.2651, 0.2999, 0.865], ["N", 0.4466, 0.868, 0.905], ["La", 0.6036, 0.8501, 0.693], ["O", 0.4871, 0.0107, 0.9663], ["O", 0.5876, 0.7277, 0.7861], ["La", 0.8075, 0.8102, 0.6355], ["O", 0.7695, 0.7209, 0.8572], ["N", 0.6992, 0.3906, 0.731], ["O", 0.4914, 0.5355, 0.6008], ["O", 0.4125, 0.9963, 0.7852], ["O", 0.9516, 0.9482, 0.967], ["O", 0.4277, 0.3583, 0.7068], ["N", 0.9634, 0.1947, 0.9013], ["O", 0.6612, 0.8392, 0.6031], ["La", 0.4702, 0.1786, 0.9335], ["O", 0.1608, 0.3301, 0.9638], ["O", 0.6581, 0.4242, 0.7894], ["O", 0.69, 0.7095, 0.724], ["La", 0.1867, 0.7539, 0.9299], ["N", 0.1484, 0.6638, 0.7932], ["La", 0.5338, 0.1762, 0.6998], ["La", 0.6835, 0.1266, 0.6333], ["O", 0.8221, 0.6555, 0.6031], ["O", 0.4868, 0.9784, 0.6031], ["La", 0.78, 0.6771, 0.9475], ["La", 0.803, 0.8908, 0.7588], ["La", 0.5614, 0.9228, 0.8082], ["O", 0.1934, 0.5697, 0.6547], ["O", 0.103, 0.3326, 0.8315], ["La", 0.2064, 0.1316, 0.7163], ["O", 0.526, 0.4985, 0.9659], ["N", 0.9178, 0.6601, 0.9094], ["O", 0.9925, 0.0982, 0.7373], ["O", 0.4115, 0.787, 0.8438], ["La", 0.3671, 0.5062, 0.9341], ["La", 0.9101, 0.2133, 0.7065], ["La", 0.8609, 0.2017, 0.8501], ["O", 0.8162, 0.1443, 0.9652], ["La", 0.0019, 0.8689, 0.8776], ["O", 0.1845, 0.3903, 0.6015], ["La", 0.5416, 0.3881, 0.6282], ["La", 0.1451, 0.8788, 0.8042], ["N", 0.1482, 0.7698, 0.6053], ["O", 0.3364, 0.2893, 0.912], ["N", 0.5672, 0.6441, 0.6598], ["N", 0.1162, 0.7418, 0.7332], ["O", 0.1495, 0.8394, 0.9675], ["N", 0.6742, 0.0557, 0.7259]]}, "definitions": "The barrier for holes is the channel's valence edge less the insulator's, and that for electrons is the insulator's conduction edge less the channel's. By our own rule, the glass's valence edge passes over one filled level for every 20 anions, which in oxides usually puts it 0.2 to 0.7 eV under the highest, and with nitrogen can put it further. Its conduction edge passes over up to as many empty levels that are spread over fewer than ten atoms.", "run_times": ["r²SCAN and HSE06 on the channel's crystal (8 atoms): 8 s on 16 vCPUs (Intel Xeon).", "melt, quench and vibrations of the glass with PET-MAD, 6 runs (92 atoms): 809 to 1,671 s each on 4 vCPUs (AMD EPYC, Intel Xeon).", "r²SCAN relaxation of the glass in the DFT code, 6 runs (92 atoms): 412 to 1,314 s each on 16 vCPUs (AMD EPYC).", "levels of the glass in the DFT code, once with HSE06 and twice with dielectric-dependent PBE0, 6 runs (92 atoms): 327 to 481 s each on 16 vCPUs (AMD EPYC).", "melt and quench of the insulator on the channel with PET-MAD, 10 runs (266 atoms): 632 to 1,019 s each on 16 vCPUs (AMD EPYC, Intel Xeon).", "r²SCAN relaxation of the stack in the DFT code, 10 runs (362 atoms): 294 to 663 s each on 16 vCPUs (AMD EPYC, Intel Xeon)."]}